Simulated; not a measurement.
{"property": "binding of a point defect to a dislocation", "host": "C", "host_structure": "diamond-cubic", "dislocation": "perfect 60° dislocation", "burgers_vector": "1/2⟨110⟩, 2.52 Å long", "line": "⟨110⟩", "glide_plane": "{111}", "form": "glide set, with a 5/7 ring and its core atoms paired along the line (rings as seen along the line)", "defect": "Ge in place of C", "series": ["Substitutes for C, and its vacancy, at the perfect 60° dislocation (glide set) in diamond, by defect", "Ge in place of C at the dislocations of diamond, by dislocation", "Substitutional Ge at the perfect 60° dislocation (glide set) in diamond-cubic elements, by host"], "definition": "The defect's energy in the perfect crystal less that at its best place found at the core, each over the same cell without it, so that a positive value means attraction. The defect is defined by the atoms added and removed, and may take any shape. The main value has the Fermi level at the middle of each method's own gap, and on each side the charge that HSE06 makes stable there, among those found. The cores' own bands keep their filling.", "cell": "A periodic cell of 576 atoms, 10.1 Å long along the line, has two straight dislocations of opposite sign. Each lies 12 Å from the nearest other, and the cell was strained to cancel its mean stress, except along the line. They were begun undissociated, and the cell is too small for widely split partials. One dislocation takes the defect.", "method": "Plane-wave PAW DFT in our DFT code, at 0 K, with no vibrations or spin–orbit coupling. Every run has a cutoff of 330 eV (the middle of its fade, and below the program's default for many elements) and Gaussian smearing of 0.01 eV. r²SCAN relaxed the structures, at its own lattice. The values in HSE06 and a dielectric-dependent r²SCAN hybrid (17.3% exact exchange, which is 1/ε∞ in r²SCAN) are single points on those. Each supercell's energy follows our DFT code's search for lower electronic states, magnetic ones included. The reference is a perfect supercell of 576 atoms with the same length along the line. Forces are under 0.02 eV/Å, at the k-point (¼, ¼, ¼). Charged cells have Kumagai and Oba's correction, with r²SCAN's static permittivity (a mean of 5.8), and the two cells are aligned by the potential at the atoms farthest from the cores. A charge counts only where our own test finds its carriers bound to the defect, and not spread through the cell or along a core. A carrier that only a hybrid's own relaxation would trap is missed.", "search": "At the core the learned potential PET-MAD made 79 relaxations, from unlike sites and from random leaps. At each charge of the main search another learned potential relaxed 59 starts. DFT relaxed 6 structures: the lowest of those and some sites picked for their strain or bonding, and at other charges its own lowest. The perfect crystal was searched likewise, with 3 in DFT.", "known_errors": "This kind of calculation missed its small check against measurements. In Si, r²SCAN binds neutral O 44% and neutral B 90% more strongly than measured, and neutral Au 53% more weakly, though measurements average over sites. A weaker check of sites, mostly against images of nitride alloys, passed with 9 of 10: in eight cases in GaN, AlN and diamond (four from one experiment) r²SCAN puts the solute on the observed side of the core, as its size alone would, and in GaN it picks the dislocation that gathers more Al, but not the one that gathers more Mg. Binding energies in other hosts, and the charge levels, are unchecked. In 15 repeats, a cell with 1.8 times the atoms changed r²SCAN's binding by 0.025 eV (3%) on average, and by up to 0.08 eV (20%) for a charged dopant in GaAs. In 5, a longer line changed it by 0.016 eV (1%) on average. In 29 random cases, two searches from different seeds, one twice as wide and neither with exchanges of atoms, gave main values within 0.05 eV in 25. For a vacancy and an interstitial in SiC they differed by 0.6 and 0.7 eV (19 and 66%). In 6 cases the energy at some charge differed by over 0.1 eV, so the other charges and the levels are less sure. On 67 bindings in 14 semiconductors, r²SCAN in VASP differed by 0.024 eV (2%) on average, and at most by 0.18 eV (43%), for Cu in InP. That leaves out five in which VASP ended in another spin state, and those in which it gave no value. In 58 tests of r²SCAN, PBEsol and RPBE on small cells, these settings gave forces within 0.5% of those at 600 eV with the default cores.", "charge": {"at_the_core": 0, "in_the_perfect_crystal": 0}, "binding_energy_eV": {"r²SCAN": 4.94, "HSE06": 4.97, "dielectric-dependent r²SCAN hybrid": 5.02}, "agreement": "All find attraction. They span 0.08 eV, or 2% of their mean size.", "by_charge": {"+2": {"r²SCAN at the core": "not calculated", "r²SCAN in the perfect crystal": "leaves holes in a band"}, "0": {"r²SCAN at the core": "4 C at 1.81–1.91 Å, 0.0 μB", "r²SCAN in the perfect crystal": "4 C at 1.77 Å, 0.0 μB", "binding_eV": {"r²SCAN": 4.94, "HSE06": 4.97}}, "−1": {"r²SCAN at the core": "4 C at 1.84–1.92 Å, 1.0 μB", "r²SCAN in the perfect crystal": "not calculated"}, "−2": {"r²SCAN at the core": "not calculated", "r²SCAN in the perfect crystal": "leaves electrons in a band"}}, "charge_levels": {"about": "Transitions between the charges that count, in eV above the perfect crystal's valence edge, so with no shallow, hydrogen-like ones. HSE06 has only the charges that r²SCAN makes stable in or near its gap, at the core or in the crystal. The core's are given only within the window in which the clean core stays neutral, as judged by the clean array's bands and by opening a bond to trap two carriers. Here it's narrowed by a deeper trap, which separate runs found by relaxing a guest's charged form without the guest.", "r²SCAN": {"crystal's_gap": 4.38, "in_the_perfect_crystal": "none found", "window": [0.06, 3.38], "at_the_core": {"0/−1": 2.85}, "binding_eV_with_the_Fermi_level_at_the_window's_ends": [4.94, 5.46]}, "HSE06": {"crystal's_gap": 5.29, "in_the_perfect_crystal": "none found", "window": [0.05, 4.2], "at_the_core": {"0/−1": 3.5}, "binding_eV_with_the_Fermi_level_at_the_window's_ends": [4.97, 5.67]}}, "by_place": {"about": "r²SCAN's binding at each unlike place that it relaxed, with the charge 0 there and in the perfect crystal.", "columns": ["x from the core's middle (Å)", "y", "the clean site's volume (% over the crystal's)", "nearest atoms", "binding (eV)"], "rows": [[-0.4, -1.6, 23.7, "4 C at 1.81–1.91 Å", 4.94], [-0.4, -1.6, 22.0, "4 C at 1.81–1.91 Å", 4.81], [-5.1, 7.0, -0.2, "4 C at 1.76–1.77 Å", -0.05, "between the dislocations"], [-1.4, 3.0, -11.4, "4 C at 1.72–1.79 Å", -2.7]]}, "structures_in_r²SCAN": {"about": "Of the main states. Atoms are given in Å from the guest, with z along the line, and at the core y normal to {111}. The crystal's nearest neighbours are 1.54 Å apart. A Löwdin charge depends on its basis, and suits only a comparison of the two places.", "clean_core": {"period_ang": 5.03, "in_5.03_ang_of_line": {"rings_of_3_4_5_or_7_atoms": {"5": 5, "7": 6}, "atoms_without_their_four_usual_neighbours": {}}, "shortest_and_longest_bonds_ang": {"C–C": [1.45, 1.84]}, "least_and_greatest_bond_angle_deg": [93, 139]}, "at_the_core": {"ang_from_the_core's_middle": 1.7, "side": "away from the extra half-plane (stretched)", "clean_site's_Voronoi_volume_percent_over_the_crystal's": 23.7, "clean_site's_neighbours": {"C": 4}, "electron's_potential_energy_at_the_clean_site_over_the_far_atoms'_eV": -0.64, "nearest_atoms": "4 C at 1.81–1.91 Å", "ang_off_its_site": 0.13, "host_atoms_that_moved_over_0.3_bonds": 0, "Lowdin_charge_e": 0.95, "moment_added_to_the_cell_muB": 0.0, "atoms": ["Ge 0.00 0.00 0.00", "C -1.08 0.45 1.38", "C -1.08 0.49 -1.45", "C -0.03 -1.88 0.06", "C 1.84 0.47 0.21", "C -0.18 -0.08 -2.54", "C -0.16 -0.08 2.58", "C -1.29 1.95 1.20", "C 2.42 -0.16 -1.06", "C 0.72 -2.30 -1.18", "C 0.72 -2.29 1.36", "C -2.47 -0.21 1.23"]}, "in_the_perfect_crystal": {"nearest_atoms": "4 C at 1.77 Å", "ang_off_its_site": 0.0, "host_atoms_that_moved_over_0.3_bonds": 0, "Lowdin_charge_e": 1.05, "moment_added_to_the_cell_muB": 0.0, "relaxation_volume_from_the_cell's_pressure_ang3": 11.0, "atoms": ["Ge 0.00 0.00 0.00", "C 0.84 -0.59 -1.44", "C 0.84 -0.59 1.44", "C -1.67 -0.59 0.00", "C 0.00 1.77 0.00", "C 0.02 -0.01 -2.57", "C 0.02 -0.01 2.57", "C -2.24 -0.01 -1.27", "C -2.24 -0.01 1.27", "C -0.74 2.11 1.27", "C -0.74 2.12 -1.27", "C 1.47 2.11 0.00", "C -1.50 -2.10 0.00", "C 2.23 -0.01 1.30", "C 2.23 -0.01 -1.30", "C 0.75 -2.10 1.30", "C 0.75 -2.10 -1.30"]}}, "run_times": ["r²SCAN relaxation of the host alone in the dipole's cell, with a search for lower electronic states, in our DFT code (576 atoms): 324 s on 8 vCPUs (AMD EPYC).", "a search of a defect's sites and shapes, with the learned potential PET-MAD, 2 runs (576 atoms): 395 to 509 s each on 16 vCPUs (Intel Xeon).", "r²SCAN relaxation of the defect in the dipole's cell, with a search for lower electronic states, in our DFT code, 6 runs (576 atoms): 15 to 25 s each on one H100.", "relaxations with a learned potential, and not DFT, 7 runs (576 atoms): 7 to 34 s each on one shared H100.", "HSE06 single point of the defect in the dipole's cell, with a search for lower electronic states, in our DFT code, 2 runs (576 atoms): 22 to 23 s each on one H100.", "HSE06 single point of the host alone in the dipole's cell, with a search for lower electronic states, in our DFT code (576 atoms): 25 s on one H200.", "r²SCAN relaxation of carriers that the clean core traps, in the dipole's cell, with a search for lower electronic states, in our DFT code, 2 runs (576 atoms): 323 to 1,879 s each on 8 vCPUs (AMD EPYC).", "dielectric-dependent r²SCAN hybrid single point of the defect in the dipole's cell, with a search for lower electronic states, in our DFT code (576 atoms): 28 s on one H100.", "dielectric-dependent r²SCAN hybrid single point of the host alone in the dipole's cell, with a search for lower electronic states, in our DFT code (576 atoms): 32 s on one H200.", "r²SCAN relaxation of the host alone in the perfect supercell, with a search for lower electronic states, in our DFT code (576 atoms): 261 s on 8 vCPUs (AMD EPYC).", "r²SCAN relaxation of the defect in the perfect supercell, with a search for lower electronic states, in our DFT code, 3 runs (576 atoms): 16 to 18 s each on one H100.", "HSE06 single point of the defect in the perfect supercell, with a search for lower electronic states, in our DFT code (576 atoms): 22 s on one H100.", "HSE06 single point of the host alone in the perfect supercell, with a search for lower electronic states, in our DFT code (576 atoms): 25 s on one H200.", "dielectric-dependent r²SCAN hybrid single point of the defect in the perfect supercell, with a search for lower electronic states, in our DFT code (576 atoms): 28 s on one H100.", "dielectric-dependent r²SCAN hybrid single point of the host alone in the perfect supercell, with a search for lower electronic states, in our DFT code (576 atoms): 42 s on one H200."]}